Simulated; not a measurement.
{"formula": "BaCr2(SeO3)4", "space_group": "P-1", "property": "magnetic ordering temperature, exchange couplings and magnons", "method": {"name": "r²SCAN+U (U = 1 eV on Cr) fit to collinear orders' energies, with a classical Monte Carlo", "program": "The DFT code and UppASD 6.0.2", "known_error": "On oxides and fluorides with a U it was mostly too low, and came within a quarter of the measured ordering temperature for 7 of 9 in our first test but only 1 of 11 in a second, where it gave 0.1 to 2 times the measured one, and it was far too high for a ferromagnetic iodide."}, "notes": ["The couplings are from the energies of collinear orders, with the relaxed crystal held. 26 runs were made, in cells of up to 38 atoms. The k-meshes have 18 to 36 points.", "The magnons are from linear spin-wave theory without anisotropy.", "The Curie–Weiss temperature is much rougher than an ordering temperature, and can have the wrong sign where couplings compete.", "A coupling's neighbours are the number of such pairs that an atom of its first site has, on average.", "With the same couplings, quantum spins S would have mean-field and Curie–Weiss temperatures (S + 1)/S times as large as these classical ones.", "With a U the couplings and magnons may still be too strong. Classical spins order too low, which can hide that in the temperature.", "An element's sites are numbered as they come in the structure.", "The remaining notes are on the crystal's structure and ground state.", "In our tests on oxides, the gap in r²SCAN with a U missed measured ones by 0.5 eV on average, and was about as often too wide as too narrow.", "r²SCAN+U can choose the wrong magnetic order, or give one to a crystal that really has none."], "values": {"neel_temperature_K": 8.8, "mean_field_temperature_K": 16, "curie_weiss_temperature_K": -0.18, "model_keeps_the_order": true, "magnon_bandwidth_meV": 4.0, "fastest_magnon_speed_km_per_s": 0.49, "slowest_magnon_speed_km_per_s": 0.23, "mean_spins_with_what_they_induce_μB": {"Cr1": 3.0, "Cr2": 3.0}, "chief_couplings": [{"pair": "Cr1–Cr1", "distance_Å": 5.22, "neighbours": 2, "spins": "opposed", "J_meV": -1.63}, {"pair": "Cr1–Cr1", "distance_Å": 6.83, "neighbours": 2, "spins": "parallel", "J_meV": -0.06}, {"pair": "Cr1–Cr1", "distance_Å": 7.73, "neighbours": 2, "spins": "opposed", "J_meV": -0.01}, {"pair": "Cr1–Cr1", "distance_Å": 8.29, "neighbours": 2, "spins": "opposed", "J_meV": -0.03}, {"pair": "Cr2–Cr2", "distance_Å": 5.22, "neighbours": 2, "spins": "opposed", "J_meV": 0.34}, {"pair": "Cr2–Cr2", "distance_Å": 6.83, "neighbours": 2, "spins": "parallel", "J_meV": -0.01}, {"pair": "Cr2–Cr2", "distance_Å": 7.73, "neighbours": 2, "spins": "opposed", "J_meV": -0.02}, {"pair": "Cr1–Cr2", "distance_Å": 5.47, "neighbours": 2, "spins": "opposed", "J_meV": -0.11}, {"pair": "Cr1–Cr2", "distance_Å": 5.71, "neighbours": 2, "spins": "parallel", "J_meV": 0.63}, {"pair": "Cr1–Cr2", "distance_Å": 5.85, "neighbours": 2, "spins": "parallel", "J_meV": 0.22}, {"pair": "Cr1–Cr2", "distance_Å": 6.07, "neighbours": 2, "spins": "opposed", "J_meV": -0.05}]}, "structure": {"cell": {"a": 5.223, "b": 6.826, "c": 7.732, "alpha": 85.4, "beta": 90.07, "gamma": 85.8}, "sites": [["Ba", "1a", 0, 0, 0], ["Cr", "1b", 0, 0, 0.5], ["Cr", "1e", 0.5, 0.5, 0], ["Se", "2i", 0.0074, 0.449, 0.2567], ["Se", "2i", 0.4812, 0.2076, 0.6691], ["O", "2i", 0.0262, 0.7119, 0.569], ["O", "2i", 0.1708, 0.6404, 0.9046], ["O", "2i", 0.2363, 0.9339, 0.31], ["O", "2i", 0.2741, 0.0274, 0.6701], ["O", "2i", 0.3124, 0.3809, 0.1982], ["O", "2i", 0.4464, 0.2519, 0.8842]], "relaxed_in": "r²SCAN+U (U = 1 eV on Cr)", "starting_structure": "a guess, made by putting other elements into another crystal's structure, and relaxing or resizing it with learned potentials"}, "ground_state": {"method": "r²SCAN+U", "program": "dft", "energy_above_hull_meV_per_atom": 0, "magnetic_order": "antiferromagnetic"}, "notes_on_the_results": {"notes": ["They are fitted to E = −Σ J e·e over pairs of unit vectors, so a positive J favours parallel spins. There are 14 couplings, out to 9.3 Å, which take in those of longer bonds. Of the couplings, 3 are too small to tell from none, and taken as none. The fit has no separate term for 6 bonds within that reach, the shortest at 8.89 Å, so their couplings are either missing or taken in by others. The fit misses the energies by 0.00 meV per spin, where those energies span 3.1 meV per spin.", "All of one atom's couplings add up to: Cr1 +5.26, Cr2 +1.36 meV. In such a sum each counts as positive where it favours this order. In the model, parallel spins lie 1.7 meV per spin above this order, with the structure held.", "In the model this order is stable against every small turn, so no spiral, canting or other order lies lower."]}, "run_times": {"this_property": ["r²SCAN+U single point, 26 runs (spin-polarised): from 9 s (19 atoms, 36 k-points) to 30 s (38 atoms, 24 k-points) on 16 vCPUs (AMD EPYC), summing to 8.6 min.", "UppASD, classical Heisenberg Monte Carlo temperature scan with the model's ground state and spin waves (4 spins and 30 couplings per cell, supercells of some thousands of spins): 16 s on 16 vCPUs (AMD EPYC).", "Together these used 2.4 vCPU-hours."]}}